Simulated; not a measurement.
{"formula": "K2Hg3F8", "space_group": "C2/m", "property": "effective masses", "method": {"name": "r²SCAN without spin–orbit coupling or phonons, as the bare bands' conductivity masses, averaged over each edge's carriers at 300 K", "program": "The DFT code and BoltzTraP2 26.3.1", "known_error": "We have no test on bands as narrow as its holes', whose masses depend strongly on the functional, and whose real carriers often hop as small polarons, while in our tests the electrons' masses of 12 semiconductors were 8% off HSE06's."}, "notes": ["A carrier's mass is the harmonic mean over directions.", "The distance to the next band is the least at one k-point, among the states within 0.1 eV of the edge.", "Spin–orbit coupling on its heavy atoms can change the masses markedly.", "Values are capped at 50 mₑ. A heavier mass is only rough, and the interpolation's noise can make it far too light.", "Coordinates of k are in the reciprocal axes of the conventional cell.", "The remaining notes are on the crystal's structure and ground state.", "The gap of a halide in r²SCAN is typically 25 to 35% too narrow, by our tests.", "With spin–orbit coupling a gap in r²SCAN is usually too narrow, so it needn't be nearer the real one than the gap without."], "structure": {"cell": {"a": 12.489, "b": 7.181, "c": 6.011, "beta": 111.45}, "sites": [["K", "4i", 0.2816, 0, 0.8475], ["Hg", "2a", 0, 0, 0], ["Hg", "4h", 0, 0.258, 0.5], ["F", "4i", 0.1002, 0, 0.4249], ["F", "4i", 0.3973, 0, 0.5636], ["F", "8j", 0.1099, 0.212, 0.8977]], "relaxed_in": "r²SCAN", "starting_structure": "a calculated one from the Alexandria database"}, "values": {"electron_mass_mₑ": 0.71, "electron_masses_by_direction_mₑ": {"along b": 0.62, "at 2° from c": 0.65, "at 2° from the normal to the bc plane": 0.93}, "electron_density_of_states_mass_mₑ": 0.71, "effective_density_of_conduction_states_at_300_K_per_cm3": 1.5e+19, "conduction_bottom_at": "Γ", "distance_to_the_next_conduction_band_eV": 2.48, "hole_mass_mₑ": 6.8, "hole_masses_by_direction_mₑ": {"along c": 3.3, "along b": 7.7, "normal to the bc plane": "over 50"}, "hole_density_of_states_mass_mₑ": 8.2, "effective_density_of_valence_states_at_300_K_per_cm3": 5.8e+20, "valence_top_at": "zone-boundary point k = (0, 0, 0.5)", "distance_to_the_next_valence_band_eV": 0.04}, "ground_state": {"method": "r²SCAN", "program": "dft", "energy_above_hull_meV_per_atom": 33, "magnetic_order": "none"}, "notes_on_the_results": {"notes": ["Holes, whose edge lies at the zone-boundary point k = (0, 0, 0.5): 3.27 mₑ along c, 7.73 along b and 120 normal to the bc plane, with a harmonic mean of 6.76. Their density-of-states mass, with all bands and valleys, is 8.16 mₑ. At the edge's own wavevector, the next band lies 0.11 eV lower. Among the states within 0.1 eV of the edge, that vertical distance falls to about 0.04 eV."]}, "run_times": {"this_property": ["r²SCAN single point with band energies, 5 runs (13 atoms, 48 k-points): from 8 s (bands at 291 k-points) to 25 s (bands at 320 k-points) on 16 vCPUs (Intel Xeon), summing to 68 s.", "BoltzTraP2, band interpolation and Boltzmann transport (13 atoms, 5 bands, 473 irreducible k-points): 5 s on 4 vCPUs (AMD EPYC).", "Together these used 18 vCPU-minutes."]}}